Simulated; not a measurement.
{"subject": "A step of wet etching: the Sn–O bond of Sn(CH₃)₂(OH)–OSn(OH)₂CH₃, attacked in water by HCl, with 3 further water molecules", "context": "The cluster is a free molecule that stands for one site of a tin-oxo resist, with no lattice to hold it. A metal starts with at most four neighbours here, fewer than it has in many solids, and so may react far more easily than its film. Its levels include its uptake of water, which is taken to be fast, so they aren't like for like with a nonmetal's. It can take up only the case's own few waters, which it shares with any second metal, so it may still have too few. The etchant is met in hydrochloric acid and the SC-2 clean. Clusters and etchants are crossed systematically, so this needn't be a workable etch, and one step's rate isn't a film's etch rate.", "cluster_smiles": "[CH3][Sn]([OH])([OH])[O:2][Sn:1]([CH3])([CH3])[OH]", "etchant_smiles": "[ClH:3]", "numbered_atoms": "1 is the centre, 2 leaves it, and 3 or an atom like it attacks. Protons on N, O, S and halogens are free to move, so the names are of the starting forms.", "total_charge": 0, "method": {"search": "A learned potential (OrbMol-v2), with a correction for the solvent that we fitted to DFT, searched at random for the complexes, intermediates and saddles, with protons passing directly or by way of the other molecules. It kept only paths on which the named etchant breaks the named bond, though a water may bind the centre too, and which leave the cluster's other bonds whole. So an attack by another of the molecules, on another bond or on a capping group may be faster. It also left out structures with a further bridge to a metal, which can be much lower. Most of that search ran on a quicker network that we taught to copy the potential, which then refined the lowest. A second search tried more of the waters on each metal, and other ways of sharing them and their protons, at the minima and saddles of the likelier paths, and a third did so again at those that then seemed to decide the barrier. DFT converged those that seemed clearly lower, and ωB97M-V chose among them. B3LYP-D4 binds each of a metal's ligands about 10 kJ/mol more weakly than ωB97M-V. That, and its liking for H₃O⁺, were then allowed for in choosing those forms, the paths and the side wells. All structures are closed shells, so no path by way of radicals, or of the solid's own electrons and holes, was searched.", "structures_and_vibrations": "B3LYP-D4 in PySCF, in a C-PCM continuum of water with SMD's radii (but at least 2 Å for metals), then converged the lowest candidates, followed each saddle downhill to both its ends by relaxations in short steps, and gave the vibrations, by differences of its forces. Its basis is def2-SVP on H to F, and def2-TZVP on heavier atoms without the main groups' f functions, with diffuse functions on N, chalcogens and halogens. Every structure, vibration and energy here is from DFT or beyond. ", "energies": "Final energies are single points by PySCF, in the def2-TZVPD basis with density fitting, in SMD's continuum of water at 25 °C, with SMD18's radii for Br and I and at least 2 Å for each metal. Elements past Kr have def2's scalar-relativistic core potentials, and there is no other relativity, no spin–orbit coupling and no counterpoise correction. The second continuum is C-PCM, with 1.2 times the van der Waals radii (1.32 Å for H, and at least 2.4 Å for metals) and no surface tensions. The values in a vacuum are on the same structures. There most ions with two or more negative charges don't bind their last electrons, which only the basis holds in. CCSD(T) is a composite estimate of its basis limit in a vacuum, with ωB97M-V's solvation energy added: Hartree–Fock in quadruple zeta, MP2's correlation extrapolated from triple and quadruple zeta (both by PySCF), and Psi4's DLPNO-CCSD(T) less its local MP2 in triple zeta, with its normal cut-offs, but for a tight one on pairs and looser ones on triples. The bases are jun-cc-pV(n+d)Z for H, B to F and Al to Cl, cc-pwCVnZ for the d block, and aug-cc-pwCVnZ less its highest diffuse shell for the heavier p block, with core potentials from Cu on. The d block's outer cores and the heavier p block's d shells are correlated, and other cores are frozen. On 14 small reactions of ours, the local approximation was 0.014 eV (0.6% of their mean size) from canonical CCSD(T) on average, and at most 0.04 eV (3%), and bound every complex a little too weakly.", "charges_and_bond_orders": "Charges, Wiberg's bond orders (both in intrinsic atomic orbitals) and frontier levels are ωB97M-V's in SMD. Atoms are numbered by their lines in that point's own structure, and angles are in degrees.", "free_energies": "A free energy adds to each method's energy the zero-point and thermal terms of a rigid rotor and harmonic oscillator, with Grimme's free-rotor entropy for soft modes, at 1 mol/L. Each state is the lowest arrangement that was found for it, with no symmetry number or entropy of conformers, so values are for one bond. Changes of conformer and of hydrogen bonds, the moves of protons away from an intermediate's centre or within the reactants' and products' complexes, and a metal's uptake of water are all taken to be fast.", "barriers_and_rates": "The barrier is the largest rise in free energy along the path, from the separate reactants, their complex, or any intermediate that is reached before that rise's top. B3LYP-D4, with estimated thermal terms, judges which minima off the path are so reached. But where such a minimum seemed deep enough to raise the barrier, and its way in lay within about 30 kJ/mol of that top, ωB97M-V at 25 °C settles it for all methods. Every method's barrier is along the path that is lowest by ωB97M-V, which needn't be its own lowest. Rates are Eyring's, with no tunnelling or recrossing. The continuum is that of pure water at 25 °C at every temperature, which is a rough stand-in for a hot or concentrated bath, and its own entropy is counted in the energy. Bringing molecules together costs a gas's entropy here, so a barrier from the separate reactants probably grows too fast with temperature, by roughly 15 kJ/mol in 100 K, and these rates give no reliable activation energy."}, "known_errors": "These calculations missed their check against measurements, in every method. On 31 measured rates of molecules in water, ωB97M-V's barriers are 13 kJ/mol (17%) off on average, which is over a hundredfold in rate. It orders 49 of 53 clearly different pairs of molecules' rates rightly, but its differences are about as far off as the measured ones are large. Against 19 etch rates of Si, Ge and their compounds, each taken as one site's barrier, it's 27 kJ/mol (30%) off, and orders only 16 of 21 clear pairs rightly, so it doesn't predict selectivities. Its 22 activation energies are 30 kJ/mol (51%) too low on average. No molecule tested an oxidation, fluoride's attack on Si, or any bond of Si or Ge but Si–O, and nothing tested HfO₂, ZrO₂, a low-k film or any III–V compound but AlN. For metals, ωB97M-V's barriers are 15 kJ/mol (29%) too low on average for eight exchanges on dissolved Al and Ga. Against nine etch rates of metals' oxides they are 44 (54%) too low, and order only 8 of 14 clear pairs rightly. In our own tests, three new searches in place of the one, with an earlier and less thorough way of following them up, moved 102 barriers by 4 kJ/mol (6%) on average, 13 of them by over 10, and by at most 26. Converging and vibrating the structures again in a triple-zeta basis on every atom moved 21 smaller cases' barriers by 1.2 kJ/mol (1.4%) on average, and by at most 4. The forces leave out the grid's response. Adding it, on a finer grid, moved 34 structures' free energies by 0.3 kJ/mol on average (0.4% of a typical barrier), and by at most 3.", "separate_reactants": {"about": "The zero of every level is the cluster alone at 1 mol/L, and the etchant together with its waters at 1 mol/L, each in the continuum. That leaves out the coming together of Cl⁻ and H₃O⁺ from a dilute bath, whose free energy is +22 kJ/mol by ωB97M-V at 1 mol/L, from three waters round each. Its metal has taken up no more water there, so the other levels include any that it then binds.", "cluster": {"centre": "Sn2", "centre's_charge": 1.76, "centre's_neighbours": [{"atoms": "Sn2–O5", "group": "O(Sn), which leaves", "length_ang": 2.024, "bond_order": 0.64, "charge": -1.06, "hydrogen_bonds_accepted": 0}, {"atoms": "Sn2–C1", "group": "CH₃", "length_ang": 2.133, "bond_order": 0.83, "charge": -0.88, "angle_from_the_leaving_atom": 107}, {"atoms": "Sn2–C3", "group": "CH₃", "length_ang": 2.133, "bond_order": 0.84, "charge": -0.88, "angle_from_the_leaving_atom": 106}, {"atoms": "Sn2–O4", "group": "OH", "length_ang": 2.053, "bond_order": 0.6, "charge": -0.93, "hydrogen_bonds_accepted": 1, "angle_from_the_leaving_atom": 100}], "highest_filled_eV": -9.97, "lowest_empty_eV": 0.33}, "etchant_with_its_waters": {"molecules": "Cl⁻ + H₃O⁺ + 2 H₂O", "highest_filled_eV": -9.665}}, "mechanism": "binding first: the metal takes a new group, beside its waters or in place of one, and the bond breaks afterwards", "lowest_path_found": [{"point": "the reactants' complex", "molecules": "Sn₂C₃H₁₇O₆⁺ + Cl⁻ + H₂O", "free_energy_at_25_C_kJ_per_mol": {"ωB97M-V": -53.7, "PBE0-D3(BJ)": -42.0, "r²SCAN-D4": -50.5, "LC-ωPBE-D3(BJ)": -47.8, "ωB97M-V in C-PCM": -72.0}, "energy_without_thermal_terms_by_ωB97M-V_kJ_per_mol": -117.4, "centre": "Sn6", "centre's_charge": 1.74, "centre's_neighbours": [{"atoms": "Sn6–O5", "group": "OH(Sn), which leaves", "length_ang": 2.073, "bond_order": 0.54, "charge": -0.86, "hydrogen_bonds_accepted": 0}, {"atoms": "Sn6–C7", "group": "CH₃", "length_ang": 2.121, "bond_order": 0.86, "charge": -0.86, "angle_from_the_leaving_atom": 111}, {"atoms": "Sn6–C8", "group": "CH₃", "length_ang": 2.123, "bond_order": 0.87, "charge": -0.85, "angle_from_the_leaving_atom": 111}, {"atoms": "Sn6–O9", "group": "OH₂", "length_ang": 2.28, "bond_order": 0.32, "charge": -0.75, "hydrogen_bonds_accepted": 0, "angle_from_the_leaving_atom": 85}, {"atoms": "Sn6–O12", "group": "OH₂", "length_ang": 2.3, "bond_order": 0.3, "charge": -0.75, "hydrogen_bonds_accepted": 0, "angle_from_the_leaving_atom": 83}], "imaginary_modes_counted_as_real_per_cm": ["16i"]}, {"point": "saddle 1", "what": "Between the two ends of its descents, Sn6–Cl10 forms.", "unstable_mode_per_cm": "26i", "that_mode_mostly_changes": ["Sn6–Cl10"], "free_energy_at_25_C_kJ_per_mol": {"ωB97M-V": -31.2, "PBE0-D3(BJ)": -22.1, "r²SCAN-D4": -27.1, "LC-ωPBE-D3(BJ)": -23.7, "ωB97M-V in C-PCM": -42.8}, "energy_without_thermal_terms_by_ωB97M-V_kJ_per_mol": -101.4, "centre": "Sn6", "centre's_charge": 1.74, "centre's_neighbours": [{"atoms": "Sn6–O5", "group": "OH(Sn), which leaves", "length_ang": 2.109, "bond_order": 0.47, "charge": -0.86, "hydrogen_bonds_accepted": 0}, {"atoms": "Sn6–C7", "group": "CH₃", "length_ang": 2.126, "bond_order": 0.86, "charge": -0.86, "angle_from_the_leaving_atom": 108}, {"atoms": "Sn6–C8", "group": "CH₃", "length_ang": 2.126, "bond_order": 0.86, "charge": -0.86, "angle_from_the_leaving_atom": 104}, {"atoms": "Sn6–O9", "group": "OH", "length_ang": 2.039, "bond_order": 0.62, "charge": -0.91, "hydrogen_bonds_accepted": 1, "angle_from_the_leaving_atom": 92}, {"atoms": "Sn6–Cl10", "group": "Cl", "length_ang": 3.587, "bond_order": 0.07, "charge": -0.79, "hydrogen_bonds_accepted": 2, "angle_from_the_leaving_atom": 57}]}, {"point": "intermediate 1", "what": "an intermediate with the bond whole, and a new group other than water on the metal", "molecules": "Sn₂C₃H₁₅O₅Cl + 2 H₂O", "free_energy_at_25_C_kJ_per_mol": {"ωB97M-V": -57.3, "PBE0-D3(BJ)": -44.8, "r²SCAN-D4": -52.5, "LC-ωPBE-D3(BJ)": -49.5, "ωB97M-V in C-PCM": -69.2}, "energy_without_thermal_terms_by_ωB97M-V_kJ_per_mol": -129.0, "centre": "Sn6", "centre's_charge": 1.64, "centre's_neighbours": [{"atoms": "Sn6–O5", "group": "OH(Sn), which leaves", "length_ang": 2.267, "bond_order": 0.32, "charge": -0.88, "hydrogen_bonds_accepted": 0}, {"atoms": "Sn6–C7", "group": "CH₃", "length_ang": 2.135, "bond_order": 0.83, "charge": -0.87, "angle_from_the_leaving_atom": 91}, {"atoms": "Sn6–C8", "group": "CH₃", "length_ang": 2.138, "bond_order": 0.83, "charge": -0.86, "angle_from_the_leaving_atom": 91}, {"atoms": "Sn6–O9", "group": "OH", "length_ang": 2.06, "bond_order": 0.57, "charge": -0.87, "hydrogen_bonds_accepted": 2, "angle_from_the_leaving_atom": 84}, {"atoms": "Sn6–Cl10", "group": "Cl", "length_ang": 2.613, "bond_order": 0.48, "charge": -0.65, "hydrogen_bonds_accepted": 0, "angle_from_the_leaving_atom": 170}]}, {"point": "held point 1", "what": "No lower saddle was found for this part, in which Sn6–O5 breaks. In its place this is the structure relaxed with O5–Sn6 held apart, from which DFT falls to the bonded side when it's let go.", "force_left_on_that_bond_eV_per_ang": 0.05, "free_energy_at_25_C_kJ_per_mol": {"ωB97M-V": -35.1, "PBE0-D3(BJ)": -29.4, "r²SCAN-D4": -31.8, "LC-ωPBE-D3(BJ)": -31.9, "ωB97M-V in C-PCM": -41.0}, "energy_without_thermal_terms_by_ωB97M-V_kJ_per_mol": -95.1, "centre": "Sn6", "centre's_charge": 1.61, "centre's_neighbours": [{"atoms": "Sn6–O5", "group": "OH(Sn), which leaves", "length_ang": 3.648, "bond_order": 0, "charge": -0.93, "hydrogen_bonds_accepted": 0}, {"atoms": "Sn6–C7", "group": "CH₃", "length_ang": 2.133, "bond_order": 0.84, "charge": -0.86, "angle_from_the_leaving_atom": 76}, {"atoms": "Sn6–C8", "group": "CH₃", "length_ang": 2.13, "bond_order": 0.86, "charge": -0.86, "angle_from_the_leaving_atom": 76}, {"atoms": "Sn6–O9", "group": "OH", "length_ang": 2.032, "bond_order": 0.62, "charge": -0.9, "hydrogen_bonds_accepted": 1, "angle_from_the_leaving_atom": 81}, {"atoms": "Sn6–Cl10", "group": "Cl", "length_ang": 2.439, "bond_order": 0.7, "charge": -0.52, "hydrogen_bonds_accepted": 0, "angle_from_the_leaving_atom": 180}]}, {"point": "the products' complex", "molecules": "SnC₂H₉O₂Cl + SnCH₆O₃ + 2 H₂O", "free_energy_at_25_C_kJ_per_mol": {"ωB97M-V": -46.4, "PBE0-D3(BJ)": -43.7, "r²SCAN-D4": -43.2, "LC-ωPBE-D3(BJ)": -42.0, "ωB97M-V in C-PCM": -59.9}, "energy_without_thermal_terms_by_ωB97M-V_kJ_per_mol": -109.5, "centre": "Sn6", "centre's_charge": 1.64, "centre's_neighbours": [{"atoms": "Sn6–O5", "group": "OH(Sn), which leaves", "length_ang": 5.54, "bond_order": 0, "charge": -0.97, "hydrogen_bonds_accepted": 0}, {"atoms": "Sn6–C7", "group": "CH₃", "length_ang": 2.134, "bond_order": 0.84, "charge": -0.86}, {"atoms": "Sn6–C8", "group": "CH₃", "length_ang": 2.133, "bond_order": 0.84, "charge": -0.86}, {"atoms": "Sn6–O9", "group": "OH", "length_ang": 2.065, "bond_order": 0.55, "charge": -0.85, "hydrogen_bonds_accepted": 2}, {"atoms": "Sn6–Cl10", "group": "Cl", "length_ang": 2.583, "bond_order": 0.51, "charge": -0.63, "hydrogen_bonds_accepted": 0}, {"atoms": "Sn6–O12", "group": "OH₂", "length_ang": 2.292, "bond_order": 0.29, "charge": -0.76, "hydrogen_bonds_accepted": 0}]}], "barrier": {"at_25_C_kJ_per_mol": {"ωB97M-V": 22.5, "PBE0-D3(BJ)": 19.9, "r²SCAN-D4": 23.4, "LC-ωPBE-D3(BJ)": 24.1, "ωB97M-V in C-PCM": 31.0}, "range_over_the_methods_kJ_per_mol": 11.1, "that_range_as_percent_of_ωB97M-V's_barrier": 49, "by_ωB97M-V_it_runs": "from the reactants' complex to saddle 1", "its_parts_by_ωB97M-V_kJ_per_mol": {"energy_in_a_vacuum": 16.3, "the_continuum": -0.3, "zero_point_energy": 3.7, "thermal_enthalpy": -2.9, "minus_T_times_entropy": 5.7}, "the_same_rise_by_the_structures'_B3LYP-D4_kJ_per_mol": 23.2}, "rates": [{"celsius": 25, "barrier_by_ωB97M-V_kJ_per_mol": 22.5, "log10_of_the_rate_per_second_with_1_mol_per_L_of_etchant_with_its_parts_together": {"ωB97M-V": 8.8, "PBE0-D3(BJ)": 9.3, "r²SCAN-D4": 8.7, "LC-ωPBE-D3(BJ)": 8.6, "ωB97M-V in C-PCM": 7.4}}, {"celsius": 80, "barrier_by_ωB97M-V_kJ_per_mol": 23.6, "log10_of_the_rate_per_second_with_1_mol_per_L_of_etchant_with_its_parts_together": {"ωB97M-V": 9.4, "PBE0-D3(BJ)": 9.8, "r²SCAN-D4": 9.3, "LC-ωPBE-D3(BJ)": 9.1, "ωB97M-V in C-PCM": 8.3}}], "net_reaction": {"about": "That bond's reaction with the neutral reagent, between separate molecules in the continuum with no explicit water, each at 1 mol/L but for water, which is pure. Against eight measured equilibria, ωB97M-V's net reactions are 28 kJ/mol (109%) too favourable for the four in which HF replaces a borate's OH, and 6 (47%) off on average for the rest.", "smiles": "Cl + [CH3][Sn]([CH3])([OH])[O][Sn]([CH3])([OH])[OH] >> [CH3][Sn]([CH3])([OH])[Cl] + [CH3][Sn]([OH])([OH])[OH]", "free_energy_at_25_C_kJ_per_mol": {"ωB97M-V": -78.4, "PBE0-D3(BJ)": -82.0, "r²SCAN-D4": -76.8, "LC-ωPBE-D3(BJ)": -75.3, "CCSD(T)": -72.9, "ωB97M-V in C-PCM": -72.4}, "energy_without_thermal_terms_by_ωB97M-V_kJ_per_mol": -64.0}, "other_saddles_or_held_points": {"about": "These are the structures' own B3LYP-D4 energies, with no thermal terms, above the reactants' complex. None is on the paths above.", "list": [{"between": ["the products' complex", "an intermediate with the bond whole, and a new group other than water on the metal"], "is_a_saddle": false, "energy_kJ_per_mol": 30.6, "changing_bonds_ang": ["O–Sn 3.65"]}, {"between": ["the products' complex", "a side reaction's product"], "is_a_saddle": false, "energy_kJ_per_mol": 38.3, "changing_bonds_ang": ["O–Sn 3.65"]}, {"between": ["intermediate 1", "an intermediate with the bond whole, and a new group other than water on the metal"], "is_a_saddle": true, "energy_kJ_per_mol": 45.0, "changing_bonds_ang": ["O–H 1.31", "O–H 1.13"]}]}, "starts_in_the_search": 11316, "doubts": ["Some of these results are doubtful; see the notes after them."], "series": ["Sn(OH)–OSn(OH)₂CH₃, with OH or CH₃ on the centre, in which what changes is the number of CH₃ groups on the centre", "Sn(CH₃)₂(OH)–OSn(OH)₂CH₃ with each etchant"], "structures_ang": {"the separate cluster": ["C -0.303 2.762 0.240", "Sn -0.181 1.113 -1.106", "C -0.984 0.934 -3.074", "O 1.833 0.722 -1.176", "O -0.809 -0.524 -0.095", "Sn 0.174 -1.406 1.383", "C -0.379 -3.389 1.895", "O -0.074 -0.210 2.993", "O 2.107 -1.168 0.878", "H 0.204 2.470 1.172", "H 0.192 3.637 -0.204", "H -1.360 2.987 0.442", "H -2.081 0.984 -3.017", "H -0.669 -0.034 -3.487", "H -0.601 1.756 -3.695", "H 2.083 0.279 -2.002", "H 0.272 -3.721 2.714", "H -1.430 -3.380 2.215", "H -0.246 -4.025 1.010", "H 0.105 0.718 2.768", "H 2.148 -0.506 0.146"], "the reactants' complex": ["C -1.827 -2.878 -1.124", "Sn -1.776 -1.303 0.306", "O -3.382 -1.892 1.472", "O -0.520 -1.246 1.905", "O -0.070 -0.347 -0.766", "Sn 0.949 1.439 -0.508", "C 0.767 2.149 1.482", "C 1.814 2.074 -2.340", "O 2.732 0.101 -0.026", "Cl 2.138 -2.165 -1.985", "O -2.586 0.539 -0.017", "O -1.098 2.364 -1.000", "O 2.112 -1.069 2.252", "H -2.257 -2.479 -2.054", "H -0.800 -3.224 -1.301", "H -2.454 -3.687 -0.727", "H -3.568 -1.262 2.185", "H 2.739 -0.658 -0.672", "H 1.706 1.958 2.017", "H -0.060 1.602 1.954", "H 0.548 3.224 1.451", "H 1.277 2.963 -2.696", "H 1.716 1.251 -3.061", "H 2.874 2.304 -2.166", "H 2.571 -0.334 0.869", "H 0.531 -1.024 -1.173", "H -3.414 0.671 0.470", "H -0.962 -1.619 2.684", "H -1.274 2.441 -1.952", "H -1.793 1.717 -0.632", "H 1.121 -1.132 2.142", "H 2.247 -0.480 3.010"], "saddle 1": ["C 3.294 1.450 0.016", "Sn 1.208 1.105 -0.154", "O -0.163 1.914 1.080", "O 0.369 0.296 -1.785", "O 1.047 -0.767 0.937", "Sn -0.403 -2.264 0.610", "C -2.301 -1.311 0.530", "C 0.360 -3.941 1.671", "O 0.080 -2.401 -1.366", "Cl -0.297 -0.226 3.561", "O 0.855 3.091 -1.240", "O -2.164 1.101 -2.302", "O -1.739 3.307 -0.699", "H 3.446 2.197 0.807", "H 3.655 1.828 -0.950", "H 3.777 0.500 0.275", "H -0.328 1.334 1.855", "H 0.337 -0.693 -1.735", "H -2.830 -1.462 1.479", "H -2.865 -1.750 -0.305", "H -2.124 -0.242 0.354", "H -0.224 -4.828 1.389", "H 0.271 -3.748 2.748", "H 1.414 -4.065 1.385", "H 0.886 -2.919 -1.519", "H 0.927 -0.545 1.900", "H -0.120 3.325 -1.191", "H 1.093 3.081 -2.183", "H -2.753 0.453 -1.886", "H -1.246 0.768 -2.115", "H -2.037 2.565 -1.281", "H -1.428 2.845 0.113"], "intermediate 1": ["C 3.022 0.564 -2.055", "Sn 1.339 -0.251 -1.050", "O 1.514 -1.133 0.765", "O -0.375 -0.679 -1.981", "O 0.481 1.441 -0.089", "Sn -1.408 1.643 1.146", "C -0.368 1.008 2.898", "C -1.828 3.539 0.252", "O -2.063 0.043 0.028", "Cl -3.750 1.544 2.301", "O 1.854 -2.379 -1.791", "O -0.099 -3.975 -0.973", "O -0.956 -2.308 1.008", "H 3.041 1.647 -1.879", "H 3.924 0.087 -1.647", "H 2.921 0.343 -3.126", "H 1.549 -0.458 1.460", "H -1.106 -0.407 -1.374", "H 0.699 1.249 2.795", "H -0.794 1.519 3.772", "H -0.506 -0.078 2.994", "H -2.227 4.211 1.024", "H -0.912 3.959 -0.186", "H -2.583 3.378 -0.530", "H -3.032 -0.006 0.058", "H 0.613 2.238 -0.627", "H 2.694 -2.731 -1.455", "H 1.141 -3.033 -1.511", "H -0.765 -4.091 -1.668", "H -0.532 -3.402 -0.285", "H -1.454 -1.527 0.664", "H -0.035 -1.954 1.063"], "held point 1": ["C -2.766 -2.578 -1.103", "Sn -1.485 -1.267 -0.021", "O -0.098 -1.191 -1.906", "O -1.653 0.723 -0.334", "O 0.242 -1.822 0.856", "Sn 2.629 0.822 0.069", "C 1.307 1.719 1.483", "C 3.819 -0.939 0.202", "O 1.698 0.689 -1.732", "Cl 4.236 2.585 -0.440", "O -2.368 -1.115 1.853", "O -2.577 1.519 2.274", "O -0.374 2.487 -1.880", "H -2.936 -2.151 -2.100", "H -2.267 -3.553 -1.186", "H -3.711 -2.674 -0.553", "H 0.629 -0.484 -1.853", "H -1.995 1.164 0.472", "H 0.842 2.591 1.003", "H 0.543 0.981 1.759", "H 1.889 2.025 2.363", "H 3.166 -1.801 0.392", "H 4.538 -0.816 1.024", "H 4.348 -1.060 -0.753", "H 1.056 1.435 -1.843", "H 0.903 -2.083 0.196", "H -0.578 -1.024 -2.732", "H -3.513 1.758 2.335", "H -1.859 -1.595 2.524", "H -2.562 0.523 2.260", "H -0.224 3.273 -1.334", "H -0.881 1.858 -1.295"], "the products' complex": ["C 0.940 1.092 4.613", "Sn 0.868 0.534 2.568", "O 0.571 2.025 1.286", "O -0.701 -0.656 2.064", "O 2.480 -0.491 1.975", "Sn -1.385 0.536 -1.859", "C -1.361 -0.792 -3.529", "C -2.841 1.204 -0.451", "O 0.514 1.107 -1.284", "Cl -1.421 2.682 -3.297", "O 2.521 -0.565 -0.813", "O -0.996 -1.258 -0.486", "O 1.075 -2.803 -1.284", "H 1.038 0.176 5.211", "H 0.008 1.618 4.856", "H 1.809 1.747 4.759", "H 0.543 1.696 0.350", "H -0.772 -1.443 2.628", "H -1.534 -1.818 -3.179", "H -0.373 -0.713 -4.005", "H -2.143 -0.488 -4.237", "H -2.321 1.836 0.284", "H -3.611 1.786 -0.972", "H -3.284 0.332 0.048", "H 0.796 1.864 -1.823", "H 2.542 -0.529 0.991", "H 3.310 -0.285 -1.300", "H 1.800 0.089 -1.046", "H -0.860 -1.045 0.484", "H -0.258 -1.866 -0.758", "H 1.738 -2.081 -1.148", "H 1.309 -3.490 -0.643"]}, "notes_on_the_results": {"doubts": ["For saddle 1: the surface is so flat that the vibrations don't confirm it as a saddle."]}, "run_times": ["search by a learned potential (OrbMol-v2) plus a model of solvation (32 atoms): 1,380 s on 32 vCPUs (AMD EPYC).", "convergence of saddles, with the descents to their ends, by B3LYP-D4 in C-PCM water, in PySCF, 8 runs (32 atoms): 352 to 3,680 s each on 16 vCPUs (AMD EPYC, Intel Xeon).", "relaxation of the lowest candidates by B3LYP-D4 in C-PCM water, in PySCF, 6 runs (32 atoms): 246 to 1,025 s each on 16 vCPUs (AMD EPYC, Intel Xeon).", "search by a learned potential (OrbMol-v2) plus a model of solvation, 10 runs (11 to 32 atoms): 15 to 1,769 s each on 16 vCPUs (AMD EPYC, Intel Xeon).", "vibrations by B3LYP-D4 in C-PCM water, in PySCF, 6 runs (32 atoms): 807 to 1,711 s each on 32 vCPUs (AMD EPYC, Intel Xeon).", "def2-TZVPD single points in PySCF, in four functionals in SMD water, and in ωB97M-V also in C-PCM and a vacuum, 10 runs (32 atoms): 951 to 4,371 s each on 8 vCPUs (AMD EPYC, Intel Xeon).", "relaxation of the lowest candidates by B3LYP-D4 in C-PCM water, in PySCF (21 atoms): 451 s on 8 vCPUs (AMD EPYC).", "vibrations by B3LYP-D4 in C-PCM water, in PySCF (21 atoms): 457 s on 16 vCPUs (AMD EPYC).", "relaxation of the lowest candidates by B3LYP-D4 in C-PCM water, in PySCF, 4 runs (2 to 12 atoms): 16 to 324 s each on 4 vCPUs (AMD EPYC, Intel Xeon).", "vibrations by B3LYP-D4 in C-PCM water, in PySCF, 4 runs (2 to 12 atoms): 7 to 300 s each on 4 vCPUs (AMD EPYC, Intel Xeon).", "search by a learned potential (OrbMol-v2) plus a model of solvation (2 atoms): 9 s on 4 vCPUs (AMD EPYC).", "def2-TZVPD single points in PySCF, in four functionals in SMD water, and in ωB97M-V also in C-PCM and a vacuum, 5 runs (2 to 21 atoms): 9 to 450 s each on 4 vCPUs (AMD EPYC, Intel Xeon)."]}